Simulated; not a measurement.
{"material": "amorphous SiO₂/largely crystalline HfO₂ with an oxide layer of 75% Al and 25% Gd", "family": "dipole layers between amorphous silica and largely crystalline hafnia", "design": {"dopant": "Al", "codopant": "Gd", "share": 25}, "added_cations_1e14_per_cm2": {"Al": 5.44, "Gd": 1.81}, "method": "Learned potentials made this structure. NEP89 quenched the two films, and PET-MAD relaxed them, and then, with every mass set to 25 u, melted the middle of the stack at 5000 K, held it at 3200 K for 4.5 ps, cooled it to 1400 K in 9 ps and then to 100 K, and relaxed it. r²SCAN in VASP at 420 eV (PAW, Γ point, dipole correction) then relaxed it for up to 12 steps, towards 0.12 eV/Å. Atoms tagged 0 stayed where the potentials put them, and those tagged 2 moved as one body. A threshold shift is the vacuum step of a blank, which is the same stack with a layer of HfO₂, less this stack's. The learned potential is poor for open 4f shells, so it melted Y in place of Gd, and only the DFT relaxation tells the two apart. There Gd is trivalent, with its 4f electrons held in the core, so their levels are left out of the gap. Our DFT code has no PAW file of Eu, Gd or Yb with 4f in the core, so VASP calculated these cells. The undoped ones are our DFT code's.", "check_against_measurements": "This method missed its check: for six elements, differences between mean shifts were 0.32 V off, where 0.25 was allowed and predicting no change gives 0.44. That supports a large change's direction, and not its size. The other quantities are unchecked. Measured with Al alone, in other stacks: +40 mV for each 10¹⁴/cm² (Suarez-Segovia et al., IEEE Electron Device Letters), and +0.12 V for 0.56 nm of its oxide (Zheng et al., IEEE Transactions on Electron Devices, 2022). Measured with Gd alone, in other stacks: about −0.35 V from a cap of unknown dose, though +0.11 V without the gate's silicon overlayer (Caraveo-Frescas et al., Applied Physics Letters, 2012).", "limits": "There is no silicon channel, gate metal or fixed charge, and the layer was put at the interface by hand. The potentials have no explicit long-range electrostatics. PET-MAD's energies favour large dipoles more than r²SCAN's do, so it probably exaggerates differences between layers. The slab's free faces can set its gap. The melt's height is fixed by an assumed volume for each oxide, which the added thickness mostly repeats.", "note": "This is one small glass. Its step scatters from glass to glass by 0.6 to 1.2 V, depending on the layer, so only the mean of many is a prediction. A state's shares are of its weight inside VASP's PAW spheres, and another division would give other shares.", "zero_of_the_shifts": "The blank only adds HfO₂ to HfO₂, which should shift nothing, yet its vacuum step lies 0.26 ± 0.05 V from that of the stack with no layer, for an unknown cause. So the zero of these shifts is unsure by about that much, and those from the blank were mostly more negative than the measured ones. This layer's mean shift is negative from the blank and positive from the stack with no layer, so the calculation doesn't show which way it moves a threshold.", "threshold_shift_of_all_cells_V": {"mean": -0.094, "standard_error": 0.076, "cells": 127, "mean_from_the_stack_with_no_layer": 0.171}, "r2SCAN": {"vacuum_step_hafnia_less_silica_eV": -0.76, "slab_gap_eV": 4.114, "highest_filled_state_shares": {"O": 0.95, "Si": 0.0, "Hf": 0.04, "Al": 0.0, "Gd": 0.01}, "lowest_empty_state_shares": {"O": 0.14, "Si": 0.0, "Hf": 0.85, "Al": 0.0, "Gd": 0.01}, "threshold_shift_V": -0.53, "largest_force_left_eV_per_angstrom": 0.105, "dopants": {"Al": {"effective_coordination_number": 4.42, "oxygen_bond_angstrom": 1.807, "share_of_its_oxygens_on_Si": 0.3, "share_of_its_oxygens_on_Hf": 0.6}, "Gd": {"effective_coordination_number": 5.28, "oxygen_bond_angstrom": 2.349, "share_of_its_oxygens_on_Si": 0.23, "share_of_its_oxygens_on_Hf": 0.69}}, "Si_O_Si_bridges": 45, "oxygens_on_one_Si": 6, "O_O_bonds": 0}, "structure_from_the_learned_potentials": {"cell_angstrom": [10.5, 10.5, 28.0], "elements": "O O O Si O Si Si Si Si O O O Si O O Si O O Si O Si O O Si O Si O Si O Si O O O O O Si O O Si O Si O O O O O O Si O O O O O O O Si O Si Si Si Si O Si O O O O O Si O O O O Hf O Hf Hf O O O O O O O O O Hf Hf O O O Hf O Hf O O O O Hf O Hf O O O Hf O Hf Hf O O O O Hf Hf Hf O Hf Hf O Hf O O O Hf Hf Hf O O O Hf O Hf O O O O O O O O Hf O O O Al O O O Gd O O Al O Gd Al O O O O O O Al Al Al", "tags": "10100111100101111100001100001000111111010101001000010001111010110101010022122122122221112121112222212211211121221221111211112212122111212111122211111111111111111111", "positions_angstrom": [[2.425, 5.173, 10.213], [8.64, 5.703, 7.29], [2.186, 9.787, 8.936], [5.654, 4.928, 6.48], [6.681, 10.021, 8.59], [5.368, 0.37, 8.373], [10.05, 3.323, 10.867], [2.841, 5.7, 11.716], [1.47, 4.75, 8.989], [6.353, 4.644, 7.926], [8.553, 8.902, 7.172], [9.283, 1.926, 10.643], [1.719, 0.686, 8.271], [8.521, 10.364, 12.182], [7.018, 5.799, 11.211], [9.42, 0.323, 10.967], [4.832, 0.878, 9.845], [0.516, 0.202, 11.449], [2.967, 1.622, 5.702], [2.766, 3.223, 5.391], [8.082, 9.222, 8.669], [2.188, 3.916, 7.76], [7.762, 7.883, 9.6], [1.501, 1.429, 11.126], [8.873, 7.211, 5.143], [7.969, 4.474, 8.137], [9.904, 9.843, 5.131], [2.728, 4.519, 6.344], [8.517, 7.663, 12.203], [0.227, 0.651, 5.672], [0.451, 7.987, 6.512], [4.494, 1.259, 5.208], [9.274, 4.354, 11.838], [9.175, 10.069, 9.542], [8.078, 4.104, 9.699], [3.4, 8.817, 8.439], [1.506, 1.673, 9.529], [5.941, 7.999, 11.596], [8.563, 2.838, 5.749], [5.625, 5.992, 14.183], [8.208, 5.837, 5.719], [6.992, 3.23, 12.126], [2.876, 1.287, 7.296], [5.322, 1.31, 12.58], [8.455, 3.114, 7.363], [5.592, 3.574, 5.615], [1.602, 5.458, 12.786], [9.53, 8.482, 5.958], [0.432, 0.506, 7.287], [6.58, 5.996, 5.672], [1.726, 0.815, 5.01], [4.299, 8.208, 9.61], [4.114, 5.325, 6.606], [0.811, 6.047, 8.298], [7.326, 1.817, 5.334], [7.372, 7.385, 11.13], [4.108, 9.686, 11.792], [4.4, 0.703, 11.4], [4.399, 8.213, 11.217], [1.43, 6.865, 7.046], [6.412, 2.307, 13.348], [1.761, 5.754, 5.895], [7.722, 4.394, 11.282], [0.195, 3.941, 9.546], [8.563, 4.352, 5.063], [3.188, 7.293, 11.735], [5.712, 1.647, 7.447], [4.402, 9.788, 7.617], [5.797, 2.002, 5.876], [9.988, 0.839, 15.902], [2.737, 7.598, 7.677], [9.898, 2.016, 5.368], [8.238, 3.049, 21.177], [9.712, 10.048, 22.562], [4.42, 8.653, 18.471], [9.714, 3.048, 22.562], [1.874, 8.298, 21.458], [6.848, 8.285, 19.35], [0.508, 4.796, 22.929], [2.988, 6.548, 21.174], [9.235, 3.06, 16.852], [5.708, 6.55, 20.98], [8.566, 1.299, 22.99], [3.315, 4.798, 22.988], [8.236, 6.551, 21.178], [4.094, 1.696, 15.864], [5.757, 2.888, 18.923], [2.918, 1.502, 17.746], [0.507, 8.299, 22.932], [8.694, 6.063, 15.812], [5.707, 10.048, 20.981], [5.864, 10.002, 18.804], [3.717, 6.292, 18.148], [2.671, 7.991, 17.454], [0.461, 3.047, 20.974], [5.756, 1.298, 22.937], [2.99, 3.048, 21.173], [8.567, 8.3, 22.99], [4.461, 3.047, 22.564], [4.515, 1.06, 18.825], [7.125, 1.3, 21.466], [3.314, 1.299, 22.987], [1.854, 10.344, 17.163], [6.669, 0.013, 17.01], [7.126, 4.799, 21.464], [9.353, 9.668, 17.878], [5.569, 6.76, 18.868], [1.06, 10.06, 15.077], [0.458, 10.047, 20.975], [6.519, 4.787, 19.278], [0.459, 6.549, 20.975], [8.568, 4.801, 22.989], [8.073, 4.797, 17.258], [7.123, 8.3, 21.467], [1.877, 4.797, 21.458], [1.75, 1.311, 19.353], [2.592, 4.793, 17.409], [0.076, 3.314, 18.88], [3.056, 3.287, 13.742], [4.458, 10.048, 22.565], [2.98, 10.414, 14.349], [1.735, 4.481, 19.252], [9.278, 4.773, 18.796], [6.497, 7.172, 15.34], [1.876, 1.299, 21.458], [9.712, 6.549, 22.561], [1.739, 8.273, 15.675], [5.756, 4.798, 22.934], [1.395, 2.935, 17.13], [4.459, 6.547, 22.564], [5.711, 3.048, 20.98], [0.454, 10.158, 18.864], [4.986, 8.317, 15.859], [7.112, 1.322, 14.374], [3.314, 8.298, 22.986], [1.612, 8.458, 19.086], [0.507, 1.299, 22.929], [7.043, 1.338, 19.269], [0.872, 2.841, 11.829], [9.758, 1.44, 18.872], [8.547, 0.895, 17.291], [2.986, 10.049, 21.174], [8.236, 10.049, 21.177], [5.755, 8.298, 22.939], [4.994, 3.28, 16.062], [7.246, 8.836, 14.417], [6.552, 6.29, 17.218], [6.522, 3.296, 17.028], [5.557, 10.228, 15.006], [1.384, 6.219, 16.874], [0.335, 4.158, 14.771], [8.628, 9.019, 13.313], [4.062, 3.324, 17.891], [0.22, 6.557, 15.026], [4.438, 4.684, 13.899], [5.604, 3.354, 14.321], [10.169, 8.835, 14.197], [3.875, 4.641, 15.727], [4.151, 4.95, 12.189], [1.228, 1.729, 14.54], [2.977, 1.426, 11.698], [1.404, 3.798, 13.424], [0.129, 2.611, 15.724], [2.989, 1.665, 14.384]]}, "structure_after_r2SCAN": {"cell_angstrom": [10.5, 10.5, 28.0], "elements": "O O O Si O Si Si Si Si O O O Si O O Si O O Si O Si O O Si O Si O Si O Si O O O O O Si O O Si O Si O O O O O O Si O O O O O O O Si O Si Si Si Si O Si O O O O O Si O O O O Hf O Hf Hf O O O O O O O O O Hf Hf O O O Hf O Hf O O O O Hf O Hf O O O Hf O Hf Hf O O O O Hf Hf Hf O Hf Hf O Hf O O O Hf Hf Hf O O O Hf O Hf O O O O O O O O Hf O O O Al O O O Gd O O Al O Gd Al O O O O O O Al Al Al", "tags": "10100111100101111100001100001000111111010101001000010001111010110101010022122122122221112121112222212211211121221221111211112212122111212111122211111111111111111111", "positions_angstrom": [[2.451, 5.191, 10.17], [8.64, 5.703, 7.29], [2.203, 9.792, 8.942], [5.654, 4.928, 6.48], [6.681, 10.021, 8.59], [5.37, 0.369, 8.362], [10.066, 3.328, 10.846], [2.875, 5.72, 11.66], [1.478, 4.754, 8.978], [6.353, 4.644, 7.926], [8.553, 8.902, 7.172], [9.314, 1.926, 10.606], [1.719, 0.686, 8.271], [8.512, 10.344, 12.086], [7.026, 5.782, 11.152], [9.445, 0.326, 10.91], [4.836, 0.896, 9.824], [0.534, 0.2, 11.414], [2.967, 1.622, 5.702], [2.766, 3.223, 5.391], [8.082, 9.222, 8.669], [2.188, 3.916, 7.76], [7.765, 7.88, 9.574], [1.519, 1.433, 11.105], [8.873, 7.211, 5.143], [7.969, 4.474, 8.137], [9.904, 9.843, 5.131], [2.728, 4.519, 6.344], [8.566, 7.62, 12.135], [0.227, 0.651, 5.672], [0.451, 7.987, 6.512], [4.494, 1.259, 5.208], [9.276, 4.346, 11.82], [9.206, 10.075, 9.488], [8.105, 4.084, 9.68], [3.41, 8.812, 8.432], [1.517, 1.686, 9.513], [5.962, 7.977, 11.577], [8.563, 2.838, 5.749], [5.81, 5.917, 14.008], [8.208, 5.837, 5.719], [7.002, 3.18, 12.019], [2.876, 1.287, 7.296], [5.362, 1.268, 12.564], [8.455, 3.114, 7.363], [5.592, 3.574, 5.615], [1.655, 5.438, 12.729], [9.53, 8.482, 5.958], [0.432, 0.506, 7.287], [6.58, 5.996, 5.672], [1.726, 0.815, 5.01], [4.326, 8.191, 9.583], [4.114, 5.325, 6.606], [0.811, 6.047, 8.298], [7.326, 1.817, 5.334], [7.387, 7.361, 11.094], [4.157, 9.676, 11.747], [4.426, 0.694, 11.375], [4.424, 8.197, 11.189], [1.43, 6.865, 7.046], [6.494, 2.279, 13.28], [1.761, 5.754, 5.895], [7.732, 4.382, 11.246], [0.199, 3.957, 9.531], [8.563, 4.352, 5.063], [3.182, 7.321, 11.711], [5.712, 1.647, 7.447], [4.402, 9.789, 7.605], [5.797, 2.002, 5.876], [10.066, 0.857, 15.631], [2.737, 7.598, 7.677], [9.898, 2.016, 5.368], [8.279, 3.025, 20.912], [9.753, 10.024, 22.297], [4.483, 8.638, 18.213], [9.754, 3.024, 22.297], [1.915, 8.274, 21.194], [6.898, 8.27, 19.096], [0.549, 4.772, 22.664], [3.028, 6.524, 20.909], [9.249, 3.034, 16.62], [5.75, 6.526, 20.715], [8.608, 1.275, 22.725], [3.356, 4.774, 22.723], [8.277, 6.527, 20.913], [4.119, 1.706, 15.688], [5.808, 2.852, 18.694], [2.959, 1.507, 17.537], [0.548, 8.274, 22.668], [8.715, 6.043, 15.619], [5.748, 10.024, 20.716], [5.91, 9.982, 18.567], [3.773, 6.272, 17.966], [2.742, 7.953, 17.236], [0.502, 3.023, 20.709], [5.797, 1.273, 22.672], [3.031, 3.024, 20.909], [8.608, 8.276, 22.726], [4.502, 3.023, 22.299], [4.567, 1.04, 18.57], [7.166, 1.275, 21.201], [3.355, 1.275, 22.722], [1.871, 10.404, 16.924], [6.719, -0.014, 16.793], [7.167, 4.775, 21.199], [9.424, 9.661, 17.558], [5.625, 6.752, 18.636], [1.138, 10.077, 14.881], [0.499, 10.023, 20.71], [6.61, 4.753, 19.044], [0.5, 6.524, 20.71], [8.609, 4.776, 22.724], [8.116, 4.769, 17.063], [7.164, 8.275, 21.202], [1.918, 4.772, 21.194], [1.774, 1.303, 19.114], [2.651, 4.797, 17.219], [0.13, 3.275, 18.65], [3.175, 3.314, 13.574], [4.499, 10.023, 22.3], [3.034, 10.428, 14.173], [1.772, 4.461, 19.019], [9.36, 4.746, 18.556], [6.632, 7.12, 15.167], [1.916, 1.274, 21.193], [9.753, 6.524, 22.297], [1.811, 8.305, 15.482], [5.797, 4.773, 22.669], [1.444, 2.935, 16.916], [4.5, 6.522, 22.299], [5.752, 3.023, 20.715], [0.493, 10.149, 18.601], [5.064, 8.231, 15.637], [7.258, 1.323, 14.281], [3.355, 8.274, 22.721], [1.681, 8.475, 18.835], [0.548, 1.275, 22.665], [7.085, 1.308, 19.033], [0.904, 2.852, 11.774], [9.8, 1.408, 18.582], [8.596, 0.879, 16.997], [3.027, 10.024, 20.91], [8.277, 10.025, 20.913], [5.796, 8.274, 22.674], [5.022, 3.281, 15.914], [7.348, 8.82, 14.305], [6.591, 6.239, 17.013], [6.568, 3.273, 16.834], [5.586, 10.17, 14.809], [1.484, 6.234, 16.66], [0.368, 4.174, 14.637], [8.701, 9.006, 13.202], [4.104, 3.323, 17.703], [0.289, 6.567, 14.802], [4.545, 4.687, 13.755], [5.671, 3.331, 14.212], [10.263, 8.855, 14.005], [3.948, 4.67, 15.556], [4.234, 5.018, 12.064], [1.312, 1.816, 14.299], [2.995, 1.402, 11.678], [1.485, 3.749, 13.36], [0.175, 2.617, 15.532], [3.078, 1.677, 14.178]]}, "run_times": ["melt and quench of 2 cells with the learned potential PET-MAD, 64 runs (164 atoms): 2,095 to 5,584 s each on 4 vCPUs (AMD EPYC, Intel Xeon).", "r²SCAN relaxation in VASP, 128 runs (164 atoms): 663 to 18,390 s each on 16 vCPUs (AMD EPYC, Intel Xeon).", "HSE06 single point in VASP, 4 runs (164 atoms): 1,049 to 1,639 s each on 16 vCPUs (AMD EPYC, Intel Xeon)."]}